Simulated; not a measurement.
{"formula": "Zr5NbFe4", "space_group": "P4/mmm", "property": "relaxed structure and formation energy", "method": {"name": "r²SCAN", "program": "dft", "known_error": "On magnetic metals in our tests, it missed measured formation enthalpies by 0.08 eV per atom and volumes by 2% on average. Its competing phases and elements may have used any of our builds. Put on one zero, their energies agreed within 0.13 meV per atom in nine of ten, but about one magnetic run in fifty ended in another state."}, "notes": ["A learned potential took the relaxation's first steps, and DFT finished it. No distortion of lower symmetry was looked for, except any that an order of spins or orbitals brings, so the crystal may be unstable against one.", "The hull is built from a list of measured and predicted phases of these elements, in the same method. Most of those were relaxed by a learned potential and then loosely by DFT, which in a few left the potential's cell as it was.", "In our tests the cohesive energies of 22 transition metals missed by 0.4 eV per atom on average, and a compound carries its elements' errors in proportion.", "The states at the Fermi level are averaged over about 0.1 eV.", "A label such as Zr1 counts that element's sites, in the structure's order.", "The formation energy is relative to ω-Zr (lower in r²SCAN than its usual form), bcc Nb and ferromagnetic bcc Fe.", "Our list of phases has no other structure of this formula, so none was compared.", "r²SCAN puts the magnetic metals Cr, Fe and Co too low in energy beside many of their compounds, so one that has been made can seem unstable, most of all where that element is among its competing phases. In our tests, the formation energies of CoSb, Co₂P, Zr₂Co, HfCo₂, FeGe, FeSi and Cr₃Si lay about 0.1 to 0.2 eV per atom above measured ones, but those of Pt's alloys with Cr or Fe (CrPt₃, FePt, FePt₃ and Fe₃Pt) lay about as far below.", "r²SCAN can give a metal moments that are too large, or that the real one lacks, and can choose the wrong order."], "values": {"formation_energy_eV_per_atom": 0.008, "energy_above_hull_meV_per_atom": 127, "cohesive_energy_eV_per_atom": 5.35, "band_gap_eV": 0.0, "states_at_fermi_level_per_eV_per_atom": 0.64, "unenhanced_sommerfeld_coefficient_mJ_per_K2_per_mol_of_atoms": 1.52, "density_g_per_cm3": 7.5, "volume_Å3_per_atom": 17.09, "magnetic_order": "antiferromagnetic", "kind_of_order_is_decided_in_this_method": true, "net_moment_μB_per_formula_unit": 0.0, "dimensions_of_bonding": 3, "is_polar": false, "nearest_neighbours_Å": {"Zr–Fe": 2.75, "Zr–Nb": 3.02}, "neighbours": {"Zr1": "8 Fe at 2.77 Å and 6 Zr (2 at 3.14 and 4 at 3.21 Å)", "Zr2": "8 Fe (4 at 2.76 and 4 at 2.78 Å) and 6 Zr (1 at 3.14, 1 at 3.15 and 4 at 3.21 Å)", "Zr3": "4 Fe at 2.75 Å, 4 Nb at 3.02 Å and 5 Zr (1 at 3.15 and 4 at 3.21 Å)", "Nb": "8 Zr at 3.02 Å and 4 Nb at 3.21 Å", "Fe1": "8 Zr (4 at 2.76 and 4 at 2.77 Å) and 6 Fe (1 at 3.16, 1 at 3.17 and 4 at 3.21 Å)", "Fe2": "8 Zr (4 at 2.75 and 4 at 2.78 Å) and 5 Fe (1 at 3.17 and 4 at 3.21 Å)"}, "shortest_distances_of_other_pairs_Å": {"Nb–Fe": 3.54}, "lowest_mixture_of_other_formulas": [{"formula": "ZrFe2", "space_group": "Fd-3m", "share_of_atoms": 0.6, "formation_energy_eV_per_atom": -0.199, "structure_is_from": "the Materials Project"}, {"formula": "Zr", "share_of_atoms": 0.3}, {"formula": "Nb", "share_of_atoms": 0.1}], "energy_above_that_mixture_meV_per_atom": 127}, "structure": {"cell": {"a": 3.212, "c": 16.572}, "sites": [["Zr", "1a", 0, 0, 0], ["Zr", "2g", 0, 0, 0.1898], ["Zr", "2g", 0, 0, 0.3797], ["Nb", "1d", 0.5, 0.5, 0.5], ["Fe", "2h", 0.5, 0.5, 0.0952], ["Fe", "2h", 0.5, 0.5, 0.2866]], "relaxed_in": "r²SCAN", "before_relaxation": {"source": "a guess, made by putting other elements into a known structure and scaling its cell", "space_group": "P4/mmm", "cell": {"a": 3.15, "c": 16.79}, "sites": [["Zr", "1a", 0, 0, 0], ["Zr", "2g", 0, 0, 0.1869], ["Zr", "2g", 0, 0, 0.3732], ["Nb", "1d", 0.5, 0.5, 0.5], ["Fe", "2h", 0.5, 0.5, 0.0936], ["Fe", "2h", 0.5, 0.5, 0.2813]]}}, "run_times": {"relaxation_and_ground_state": ["The learned potential PET-OMat, first guess at the structure, which DFT may not use (10 atoms): 7 s on 4 vCPUs (AMD EPYC).", "r²SCAN single point, 4 runs (10 atoms, spin-polarised): from 27 s (50 k-points) to 65 s (288 k-points, light settings) on 4 vCPUs (AMD EPYC), summing to 3.2 min.", "r²SCAN single point (20 atoms, 144 k-points, spin-polarised, light settings): 3.2 min on 16 vCPUs (AMD EPYC).", "r²SCAN relaxation, 5 runs (spin-polarised): from 19 s (10 atoms, 484 k-points, 4 steps) to 36 s (20 atoms, 128 k-points, 5 steps) on 16 vCPUs (AMD EPYC), summing to 2.4 min.", "r²SCAN single point, 17 runs (10 atoms): from 11 s (288 k-points, light settings) to 69 s (484 k-points, spin-polarised) on 4 vCPUs (AMD EPYC), summing to 8.7 min.", "r²SCAN single point, 24 runs (spin-polarised): from 12 s (20 atoms, 144 k-points, light settings) to 85 s (40 atoms, 108 k-points, light settings) on 16 vCPUs (AMD EPYC), summing to 11 min.", "r²SCAN single point with band energies (20 atoms, 242 k-points, bands at 113 k-points, spin-polarised): 76 s on 16 vCPUs (AMD EPYC).", "Together these used 5.5 vCPU-hours."]}}